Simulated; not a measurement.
{"formula": "NaEuPd4", "space_group": "F-43m", "property": "orbital make-up of the electronic states", "method": {"name": "r²SCAN, with Löwdin's projections of the states", "program": "our DFT code", "known_error": "In our tests on 61 crystals, our DFT code and VASP agreed within 0.05 eV on a centre and 1 point on a share nine times in ten, but another choice of orbitals often changes a share by 10 to 60% of itself, and typically moves a centre by 0.1 eV, or by 0.3 for an early metal's d and 0.7 for a metal's p."}, "notes": ["Our DFT code projects the states on free atoms' orbitals, made orthogonal by Löwdin's method, and our own script averages over energy, so counts and shares are approximate.", "A shell's centre is the mean energy of the middle 80% of its filled states, over all its element's atoms, and its marks are the means around their 10% and 90% points. Its count includes its share of the bonds, so a formally empty shell has one too.", "Energies are from the Fermi level, and states are counted down to −12 eV, or −17 for Eu 5d. A shell may have gaps between its marks, so its centre is a mean and needn't be a level. Weight in a distant band can pull a mark far out, and the centre too.", "Densities of states are of both spins, and are converged to about 5%, except beside narrow peaks and in dips. Those at the Fermi level are averaged over about 0.1 eV, so beside a steep edge they take in its tail.", "The rest of the states lies in shells that aren't named, such as most elements' outer s, or in no orbital, as between the atoms. Most metals' empty p shells aren't projected on, so their neighbours' counts and shares take in part of that weight.", "The d shell of Eu is wide enough to take in part of the neighbours' states, so its weight in the filled states and at the Fermi level can be too high.", "These states are calculated without spin–orbit coupling, which would split Eu 4f.", "The remaining notes are on the crystal's structure and ground state.", "r²SCAN puts Eu's filled 4f levels too high, which narrows the gap of a compound of divalent Eu or closes it, and its volume can be 5% too small. It also binds trivalent Eu too weakly, by about 0.6 eV for each Eu atom beyond its usual error, in our test against measurement.", "r²SCAN can choose the wrong magnetic order in a metal."], "caution": "The crystal's structure or ground state is in some doubt; see the notes after the results.", "values": {"filled_shells": {"Eu 5d": {"electrons_per_atom": 1.6, "centre_eV": -2.47, "lower_mark_eV": -4.1, "upper_mark_eV": -0.7}, "Eu 4f": {"electrons_per_atom": 6.7, "centre_eV": -0.23, "lower_mark_eV": -0.5, "upper_mark_eV": -0.1}, "Pd 4d": {"electrons_per_atom": 9.3, "centre_eV": -2.56, "lower_mark_eV": -4.1, "upper_mark_eV": -1.1}}, "states_at_the_fermi_level_per_eV_per_atom": 1.07, "mean_states_per_eV_per_atom_in_ranges_from_the_fermi_level": {"−1.5 to 0 eV": 1.75, "−0.3 to 0 eV": 3.07, "0 to 0.3 eV": 0.5, "0 to 1.5 eV": 0.35}, "shares_at_the_fermi_level_percent": {"Eu 4f": 70, "Pd 4d": 24, "Eu 5d": 2, "the rest": 4}, "states_at_the_fermi_level_per_eV_per_atom_of_its_element": {"Eu 5d": 0.13, "Eu 4f": 4.54, "Pd 4d": 0.39}}, "structure": {"cell": {"a": 7.648}, "sites": [["Na", "4a", 0, 0, 0], ["Eu", "4c", 0.25, 0.25, 0.25], ["Pd", "16e", 0.6252, 0.6252, 0.6252]], "relaxed_in": "r²SCAN", "starting_structure": "a calculated one from the Open Quantum Materials Database"}, "ground_state": {"method": "r²SCAN", "program": "our DFT code", "energy_above_hull_meV_per_atom": 0, "magnetic_order": "ferromagnetic", "kind_of_order_is_decided_in_this_method": false}, "notes_on_the_results": {"notes": ["Within 1.5 eV of the Fermi level the density of states, per eV and atom and averaged over about 0.1 eV, is highest (3.66) at the lower end of that range. Within 1.5 eV of the Fermi level it is lowest (0.22) at +1.15 eV.", "The remaining notes are on the crystal's structure and ground state.", "The magnetic order is undecided, since the lowest states are too close to rank with confidence."]}, "run_times": {"this_property": ["Our DFT code, r²SCAN single point with density of states (6 atoms, 8×8×8 k-mesh, 15×15×15 k-mesh for the density of states, spin-polarised): 3.1 min on 4 vCPUs (Intel Xeon).", "Our DFT code, r²SCAN single point with density of states (6 atoms, 12×12×12 k-mesh, 15×15×15 k-mesh for the density of states, spin-polarised): 2.4 min on 16 vCPUs (Intel Xeon).", "Together these used 51 vCPU-minutes."]}}